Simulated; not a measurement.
{"formula": "ZrNi5", "space_group": "F-43m", "property": "relaxed structure and ground state", "method": {"name": "vdW-DF-cx", "program": "VASP 6.6.1", "in_general": "The crystal is relaxed with density functional theory in VASP, a plane-wave PAW code, using vdW-DF-cx, a nonlocal van der Waals functional, with spin. DFT starts from a learned potential's guess (PET-MAD or PET-OMat) where that lies near the starting structure, and from the starting structure too where the guess goes far. A few collinear magnetic orders are tried wherever a moment survives, and the relaxation keeps the starting symmetry unless such an order lowers it. All this is at 0 K, for perfectly ordered crystals, without zero-point energy, spin–orbit coupling or a Hubbard U. VASP gives the energies, forces and stresses, and our own optimiser moves the atoms and the cell, with the stress corrected for the finite cutoff."}, "values": {"volume_Å3_per_atom": 12.11, "density_g_per_cm3": 8.79, "formation_energy_eV_per_atom": -0.344, "band_gap_eV": 0.0, "magnetic_order": "none"}, "structure": {"cell": {"a": 6.623}, "sites": [["Zr", "4a", 0, 0, 0], ["Ni", "4c", 0.25, 0.25, 0.25], ["Ni", "16e", 0.624, 0.624, 0.624]], "relaxed_in": "vdW-DF-cx", "starting_structure": "a calculated one from the Materials Project", "before_relaxation": {"space_group": "F-43m", "cell": {"a": 6.648}, "sites": [["Zr", "4a", 0, 0, 0], ["Ni", "4c", 0.25, 0.25, 0.25], ["Ni", "16e", 0.6235, 0.6235, 0.6235]]}}, "notes_on_the_results": {"notes": ["Relaxed ZrNi₅: space group F-43m, 6 atoms in the primitive cell, 12.11 Å³ per atom, 8.79 g/cm³", "Neighbours: Zr has 16 Ni (12 at 2.75 and 4 at 2.87 Å). Ni1 has 12 Ni at 2.74 Å and 4 Zr at 2.87 Å. Ni2 has 9 Ni (3 at 2.32, 3 at 2.36 and 3 at 2.74 Å) and 3 Zr at 2.75 Å [icosahedron].", "Formation energy: −0.344 eV per atom, from hcp Zr (space group P6_3/mmc) and ferromagnetic fcc Ni (space group Fm-3m).", "Magnetism: no moments. No lower state came from starting with parallel or opposed spins. The first, coarse run had moments, which died in the relaxation.", "Band gap (vdW-DF-cx): none, so it is a metal. The density of states at the Fermi level, averaged over about 0.1 eV, is 1.21 per eV per atom."]}, "run_times": {"this_calculation": ["VASP, vdW-DF-cx single point, 15 runs: from 31 s (6 atoms, 4×4×4 k-mesh, spin-polarised, light settings) to 3.6 min (12 atoms, 256 k-points, spin-polarised, light settings) on 16 vCPUs, summing to 22 min.", "The learned potential PET-OMat, finite-difference Hessian to precondition DFT's relaxation, 2 runs (6 atoms): 9 to 11 s each on 4 vCPUs (Intel Xeon).", "VASP, vdW-DF-cx relaxation, 2 runs (6 atoms, 7×7×7 k-mesh, spin-polarised, 3 steps): 4.3 to 4.8 min each on 16 vCPUs.", "VASP, vdW-DF-cx single point with band energies (6 atoms, 9×9×9 k-mesh, bands at 68 k-points): 68 s on 16 vCPUs (AMD EPYC).", "Together these used 8.7 vCPU-hours."]}}